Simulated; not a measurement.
{"formula": "Sc2MgGe2", "space_group": "P4/mbm", "property": "electron–phonon coupling and superconductivity", "method": {"name": "Harmonic phonons and their coupling to the electrons by linear response in r²SCAN, without spin–orbit coupling, and then the isotropic Eliashberg equations, with an assumed μ* of 0.13, the conventional value (arXiv:cond-mat/9604124), which we take at the phonons' root mean square energy", "program": "dft", "known_error": "In our tests on 39 superconductors it gave 0.3 to 5.5 times the measured transition temperature, and typically 1.3 times, on 20 its λ was typically 1.5 times the value inferred from experiment, and a few metals that hardly superconduct, or don't, got transitions of up to 12 K."}, "notes": ["The mesh of phonons stands for a supercell 13 Å wide. The electrons' smearing of 0.4 eV, with which the phonons were calculated, can hide a weak charge-density wave. For the sums over the Fermi surface, the phonons and their coupling were interpolated onto a much denser mesh.", "With an eighth of the points on the mesh for the Fermi surface, λ comes out within 1%. The full mesh's density of states is within 3% of the converged one. The phonons' own mesh wasn't refined. At q = (0.5, 0, 0) and q = (0.5, 0, 0.5) in the reciprocal axes of the cell that is given, where a distortion would double the primitive cell, the phonons are merely interpolated, so an instability there could be missed.", "A transition temperature of zero means that none was found down to 0.1 K."], "structure": {"cell": {"a": 6.968, "c": 3.973}, "sites": [["Sc", "4g", 0.1765, 0.6765, 0], ["Mg", "2b", 0, 0, 0.5], ["Ge", "4h", 0.3745, 0.8745, 0.5]], "relaxed_in": "r²SCAN", "starting_structure": "a calculated one, made by putting other elements into a structure from the Materials Project or the Crystallography Open Database and relaxing it with the learned potential PET-OMat"}, "values": {"electron_phonon_coupling_lambda": 0.19, "lambda_by_the_element_that_moves": {"Sc": 0.08, "Mg": 0.03, "Ge": 0.08}, "three_lowest_branches_share_of_lambda_percent": 11, "most_strongly_coupled_share_of_the_zone_that_gives_half_of_lambda_percent": 29, "superconducting_temperature_K": 0.0, "superconducting_temperature_at_other_mu_star_K": {"0.10": 0, "0.16": 0}, "superconducting_temperature_anisotropic_K": 0.0, "sommerfeld_coefficient_with_phonon_enhancement_mJ_per_K2_per_mol_of_formula_units": 3.8, "states_of_both_spins_at_fermi_level_per_eV_per_atom": 0.27, "plasma_energy_eV": 2.8, "root_mean_square_fermi_speed_1e6_m_per_s": 0.45, "coupling_weighted_logarithmic_mean_phonon_energy_meV": 21, "coupling_weighted_root_mean_square_phonon_energy_meV": 24, "lambda_times_mean_square_phonon_energy_meV2": 100, "phonon_energy_below_which_half_of_lambda_lies_meV": 23, "highest_phonon_energy_meV": 38}, "ground_state": {"method": "r²SCAN", "program": "dft", "energy_above_hull_meV_per_atom": 0, "magnetic_order": "none"}, "run_times": {"this_property": ["r²SCAN single point, 2 runs (10 atoms): 18 s (48 k-points) and 18 s (448 k-points) on 4 vCPUs.", "r²SCAN relaxation (10 atoms, 192 k-points, 2 steps): 8 s on 4 vCPUs (AMD EPYC 9R45).", "r²SCAN DFPT electron–phonon coupling with its ground state, Boltzmann resistivity and Eliashberg equations (10 atoms, 216 k-points, 8-point q-mesh, 4,096-point fine k- and q-mesh): 22 min on 60 vCPUs (Intel Xeon).", "Together these used 22 vCPU-hours."]}}